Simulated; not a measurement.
{"formula": "Ba2AuTe2F2", "space_group": "P-4m2", "property": "plasma frequency and Fermi velocity", "method": {"name": "r²SCAN+rVV10", "program": "The DFT code and BoltzTraP2 26.3.1", "known_error": "In our tests on 28 metals, its plasma frequencies missed the measured ones by 13% in the median and were mostly too high, most of all in the magnets Fe and FeSn, at 1.7 and 2.6 times the measured."}, "notes": ["BoltzTraP2 interpolated the bands from 288 irreducible k-points. The sums over the Fermi surface are at 300 K, without spin–orbit coupling. The plasma frequency is Drude's, unscreened. All electrons are taken to have one mean free path λ, which isn't calculated. Correlations that make electrons heavier are left out."], "structure": {"cell": {"a": 4.617, "c": 8.577}, "sites": [["Ba", "2g", 0, 0.5, 0.3423], ["Au", "1a", 0, 0, 0], ["Te", "2g", 0, 0.5, 0.8357], ["F", "1c", 0.5, 0.5, 0.5], ["F", "1d", 0, 0, 0.5]], "relaxed_in": "r²SCAN+rVV10", "starting_structure": "a calculated one from the Open Quantum Materials Database"}, "values": {"plasma_frequency_eV": 2.33, "rms_fermi_velocity_1e5_m_per_s": 3.63, "resistivity_times_mean_free_path_1e-16_ohm_m2": 33.8, "lowest_plasma_frequency_eV": 0.42, "highest_plasma_frequency_eV": 2.84, "resistivity_times_mean_free_path_along_best_axis_1e-16_ohm_m2": 22.8, "resistivity_times_mean_free_path_along_worst_axis_1e-16_ohm_m2": 829}, "ground_state": {"method": "r²SCAN+rVV10", "program": "dft", "energy_above_hull_meV_per_atom": 57, "magnetic_order": "none"}, "notes_on_the_results": {"notes": ["The plasma frequency is 2.84 eV in the ab plane and 0.42 along c, with a root mean square of 2.33. On their own k-mesh, these sums have 0.41 states per eV and atom at the Fermi level.", "The resistivity times λ is 22.8 × 10⁻¹⁶ Ω m² in the ab plane and 829 along c, with a harmonic mean of 33.8."]}, "run_times": {"this_property": ["r²SCAN+rVV10 single point with band energies (7 atoms, 294 k-points, bands at 50 k-points): 22 s on 4 vCPUs (AMD EPYC).", "r²SCAN+rVV10 single point with band energies, 4 runs (7 atoms, 294 k-points): from 14 s (bands at 288 k-points) to 15 s (bands at 320 k-points) on 16 vCPUs (AMD EPYC), summing to 59 s.", "BoltzTraP2, band interpolation and Boltzmann transport, 3 runs (7 atoms, 3 bands): from 3 s (50 irreducible k-points) to 3 s (288 irreducible k-points) on 4 vCPUs (AMD EPYC), summing to 9 s.", "Together these used 18 vCPU-minutes."]}}